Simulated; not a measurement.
{"formula": "HfMn2", "space_group": "R-3m", "property": "relaxed structure and formation energy", "method": {"name": "r²SCAN", "program": "dft", "known_error": "On magnetic metals in our tests, it missed measured formation enthalpies by 0.08 eV per atom and volumes by 2% on average. Its competing phases and elements may have used any of our builds. Put on one zero, their energies agreed within 0.13 meV per atom in nine of ten, but about one magnetic run in fifty ended in another state."}, "notes": ["A learned potential took the relaxation's first steps, and DFT finished it. No distortion of lower symmetry was looked for, except any that an order of spins or orbitals brings, so the crystal may be unstable against one.", "The values with spin–orbit coupling rest on a further run, with no atom moved and the spins started along c. All the others leave it out.", "The hull is built from a list of measured and predicted phases of these elements, in the same method. Most of those were relaxed by a learned potential and then loosely by DFT, which in a few left the potential's cell as it was.", "In our tests the cohesive energies of 22 transition metals missed by 0.4 eV per atom on average, and a compound carries its elements' errors in proportion.", "The states at the Fermi level are averaged over about 0.1 eV.", "A label such as Mn1 counts that element's sites, in the structure's order.", "The formation energy is relative to hcp Hf and antiferromagnetic δ-Mn (lower in r²SCAN than its usual form).", "r²SCAN can give a metal moments that are too large, or that the real one lacks, and can choose the wrong order."], "caution": "Some of these results are doubtful; see the notes after them.", "values": {"formation_energy_eV_per_atom": -0.152, "energy_above_hull_meV_per_atom": 40, "cohesive_energy_eV_per_atom": 4.42, "band_gap_eV": 0.0, "states_at_fermi_level_per_eV_per_atom": 0.63, "unenhanced_sommerfeld_coefficient_mJ_per_K2_per_mol_of_atoms": 1.49, "density_g_per_cm3": 10.26, "volume_Å3_per_atom": 15.55, "magnetic_order": "ferrimagnetic", "kind_of_order_is_decided_in_this_method": true, "net_moment_μB_per_formula_unit": 2.14, "formation_energy_with_spin_orbit_eV_per_atom": -0.156, "band_gap_with_spin_orbit_eV": 0.0, "states_at_fermi_level_with_spin_orbit_per_eV_per_atom": 0.63, "dimensions_of_bonding": 3, "is_polar": false, "nearest_neighbours_Å": {"Mn–Mn": 2.5, "Hf–Mn": 2.91}, "neighbours": {"Hf": "12 Mn (3 at 2.91, 6 at 3.00 and 3 at 3.03 Å) and 4 Hf (1 at 3.02 and 3 at 3.15 Å)", "Mn1": "6 Mn at 2.50 Å and 6 Hf at 3.03 Å [icosahedron]", "Mn2": "6 Mn (2 at 2.50 and 4 at 2.59 Å) and 6 Hf (2 at 2.91 and 4 at 3.00 Å) [icosahedron]"}, "lowest_mixture_of_other_formulas": [{"formula": "Hf6Mn23", "space_group": "Fm-3m", "share_of_atoms": 0.569, "formation_energy_eV_per_atom": -0.099, "structure_is_by_analogy": true}, {"formula": "HfMn", "space_group": "Fd-3m", "share_of_atoms": 0.431, "formation_energy_eV_per_atom": -0.134, "structure_is_from": "the Materials Project"}], "energy_above_that_mixture_meV_per_atom": -37}, "measured": ["Measured on HfMn2 (P63/mmc): formation enthalpy -60.9 kJ/mol (powder, high-temperature direct synthesis calorimetry).", "Measured on HfMn2 (P63/mmc): volume 14.79 Å³/atom (diffraction)."], "structure": {"cell": {"a": 5.185, "c": 12.025}, "sites": [["Hf", "6c", 0, 0, 0.3744], ["Mn", "3a", 0, 0, 0], ["Mn", "9d", 0.5, 0, 0.5]], "relaxed_in": "r²SCAN", "before_relaxation": {"source": "a calculated one from the Open Quantum Materials Database", "space_group": "Fd-3m", "origin_choice": 2, "cell": {"a": 6.948}, "sites": [["Hf", "8a", 0.125, 0.125, 0.125], ["Mn", "16d", 0.5, 0.5, 0.5]]}}, "notes_on_the_results": {"notes": ["The crystal's relaxation began in space group Fd-3m with 6 atoms in the primitive cell, and didn't keep that symmetry.", "The crystal lies 40 meV per atom above another structure of this formula, a measured one (COD 1523075) in space group P6_3/mmc. That structure has a formation energy of −0.192 eV per atom and 15.8 Å³ per atom, and is listed with 12 atoms in its primitive cell. On its own mesh of k-points, that structure's gap is zero in r²SCAN."]}, "run_times": {"relaxation_and_ground_state": ["The learned potential PET-OMat, first guess at the structure, which DFT may not use (6 atoms): 11 s on 4 vCPUs (Intel Xeon).", "r²SCAN single point, 5 runs (6 atoms, spin-polarised): from 13 s to 15 s (both of those: 8×8×8 k-mesh, light settings) on 4 vCPUs, summing to 69 s.", "r²SCAN relaxation, 2 runs (6 atoms, 432 k-points, spin-polarised, 5 steps): 15 to 17 s each on 4 vCPUs (AMD EPYC).", "r²SCAN relaxation, 3 runs (spin-polarised): from 13 s (6 atoms, 432 k-points, 6 steps) to 40 s (12 atoms, 216 k-points, 9 steps) on 16 vCPUs (AMD EPYC), summing to 67 s.", "r²SCAN single point, 23 runs: from 6 s (6 atoms, 8×8×8 k-mesh, light settings) to 40 s (12 atoms, 256 k-points, spin-polarised, light settings) on 4 vCPUs (AMD EPYC), summing to 8.8 min.", "r²SCAN single point with band energies (6 atoms, 1,024 k-points, bands at 247 k-points, spin-polarised): 14 s on 16 vCPUs (AMD EPYC).", "r²SCAN single point with density of states (6 atoms, 6×6×6 k-mesh, 12×12×12 k-mesh for the density of states, spin-polarised): 12 s on 16 vCPUs (AMD EPYC).", "r²SCAN+SOC single point with density of states (6 atoms, 6×6×6 k-mesh, 12×12×12 k-mesh for the density of states): 18 s on 16 vCPUs (AMD EPYC).", "Together these used 72 vCPU-minutes."]}}